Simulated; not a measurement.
{"reaction": "[TiCl₄(H₂O)₂] + e⁻ ⇌ [TiCl₄(H₂O)₂]⁻", "what": "Reduction of Ti(IV) with 4 × chloride, at a net charge of 0, to Ti(III), with no proton", "ligand": {"name": "chloride", "as_a_neutral_molecule": "HCl", "SMILES_without_its_movable_protons,_and_with_its_donors_numbered": "[Cl-:1]"}, "about": "An equilibrium in water at 25 °C and infinite dilution, of the sort that decides what wet etches, cleans and polishes dissolve and keep in solution. A complex here has one central atom, and is given in its lowest form found, with whatever number of bound waters that has. Ions and ligands are crossed to fill series, so many of these species would really precipitate, polymerise or react further, or form too slowly to be seen, and none of that is considered.", "series": ["Reduction of M(IV) with 4 × chloride, at a net charge of 0, to M(III), with no proton", "Reduction of Ti(IV) with 4 × L, at a net charge of 0, to Ti(III), with no proton", "Reduction of Ti(IV) with n × chloride, at a net charge of 0, to Ti(III), with no proton", "Reduction of Ti(IV) with 4 × chloride, at a net charge of q, to Ti(III), with no proton"], "method": {"solvent": "There are two models of the water, both inside a continuum. The fuller one gives each solute 12 explicit outer waters, beyond any that are bound to its centre. The other has no outer waters. The continuum has no hydrogen bonds, and hydrates small or highly charged ions too weakly, so without outer waters a reaction that neutralises charge is often too favourable by many powers of ten.", "structures": "The learned potential OrbMol-v2, with a cheap continuum and corrections from DFT, searched the number of bound waters, the donors, the protons' places, the shape and the conformation. The lowest forms were then relaxed in B3LYP-D4 by PySCF, in C-PCM water with SMD's radii, with def2-SVP on H to F, def2-TZVP on heavier atoms (less the main groups' f functions), and diffuse functions on N, chalcogens and halogens. They were ranked by their free energy in ωB97M-V, the main method, less 8 kJ/mol for each bound water, which is our estimate of its gain from outer waters. The lowest was given outer waters, as were any close second and any likely form with one or two more bound waters, which may last only among outer ones. The lowest of those was then taken, by that method and the potential's vibrations, or by DFT's own where those were in doubt. It's used in every method. The model with no outer waters uses the form from which that cluster was begun, which needn't be its own lowest. Except under its clusters, a species is described below as it is with no outer waters.", "outer_waters": "The learned potential searched about 250 arrangements of the outer waters on that form, and B3LYP-D4 relaxed the whole of the likeliest cluster in which the solute keeps its protons and ligands. Its vibrations are from one-sided differences of DFT's forces, less the potential's estimate of their anharmonic error. A solute X has the chemical potential of X(H₂O)₁₂, less that of (H₂O)₁₂ at a twelfth of the liquid's concentration. One minimum so stands for the liquid's many arrangements. Bound waters may come off as it relaxes, which leaves more than 12 outer ones, and those further ones are subtracted at water's own chemical potential. The solute's conformation isn't searched again among the waters, so it may keep an inner hydrogen bond that they would really open. A free ligand, or an ion with only water's ligands, usually has the mean of two or three independent searches. Any CCSD(T) value with outer waters is ωB97M-V's, plus what CCSD(T) changes in the reaction without them, in which each proton is for this counted as H₃O⁺ less H₂O. There is none if a species has another form among the waters.", "free_energies": "All methods share the terms for nuclear motion: a rigid rotor with B3LYP-D4's unscaled harmonic vibrations, from differences of its forces, with Grimme's free-rotor entropy for modes under about 100 cm⁻¹. Small imaginary wavenumbers, which waters' nearly free turns often give, count as real. The terms include the spin's multiplicity and the symmetry number, which for a complex and its clusters is that of its donors on the nearest ideal polyhedron, halved if it's chiral and its ligand isn't. A linear complex has the whole molecule's, if that is larger. Other forms, conformers and orbital degeneracy aren't counted. Solutes are at 1 mol/L, and water is the pure liquid.", "stand_ins": "So it searched again, with a closed-shell element standing in for the centre, for the outer waters of [TiCl₄(H₂O)₂], and for the forms and outer waters of [TiCl₄(H₂O)₂]⁻. DFT relaxed both results with the real element, and the second was taken if it was clearly lower or a new form.", "energies": "Final energies are single points by PySCF, in the def2-TZVPD basis with density fitting, in SMD's continuum of water at 25 °C, with SMD18's radii for Br and I and at least 2 Å for each metal. Elements past Kr have def2's scalar-relativistic core potentials, and there is no other relativity, no spin–orbit coupling and no counterpoise correction. The second continuum is C-PCM, with 1.2 times the van der Waals radii (1.32 Å for H, and at least 2.4 Å for metals) and no surface tensions. The values in a vacuum are on the same structures. There most ions with two or more negative charges don't bind their last electrons, which only the basis holds in. Open shells are unrestricted. Several fillings of the centre's open shell were tried where its levels lie close.", "water": "With outer waters, a water molecule's chemical potential is the step from (H₂O)₁₂ to (H₂O)₁₃, by the means of about 16 searches of each. Without them, it's that of one molecule in the continuum, at 55.34 mol/L.", "protons": "With outer waters, the proton's chemical potential is calculated, as the step from (H₂O)₁₂ to H⁺(H₂O)₁₂. Without them it isn't calculated: its hydration free energy is −1112.5 kJ/mol, which Tissandier and colleagues derived from measurements (as given by Kelly, Cramer and Truhlar, J. Phys. Chem. B 111, 408).", "electrons": "The electron is at the standard hydrogen electrode, with H₂ gas at 1 bar calculated in the same method.", "properties": "Charges, spins and Wiberg's bond orders are of ωB97M-V's orbitals in SMD, in intrinsic atomic orbitals that are built on the free atoms' Hartree–Fock orbitals. The frontier levels are that calculation's too, where the lowest empty one is often a diffuse state, and the dipole is about the centre of mass.", "tests": "Of 464 species that were searched again with twice the starts, 13 came out over 14 kJ/mol lower with outer waters, which is 2.5 powers of ten in a constant, and 13 as much higher. The largest fall was 25 kJ/mol. Of 925 searches of outer waters on ions that had several, 1 ended over 25 kJ/mol above their middle one, or the lower of two. Such a stray is left out, but wouldn't be noticed in a complex with a ligand, which nearly always has only one. In 189 reactions with no outer waters, ωB97M-V/def2-QZVPPD was 2.9 kJ/mol from the main method on average (4.2% of their free energies' mean size). In 189 reactions with no outer waters, ωB97M-V by Psi4 was 0.9 kJ/mol from the main method on average (1.3% of their free energies' mean size).", "runs": "The runs below include those on rival forms, whose warnings needn't apply to the forms that are used."}, "results": [{"model": "with 12 outer waters", "equation": "[TiCl₄(H₂O)₂] + e⁻ ⇌ [TiCl₄(H₂O)₂]⁻", "known_error": "Against 76 potentials that were measured, or follow from measured constants, ωB97M-V's values with 12 outer waters were 0.20 V off on average (34% of their mean size), with a mean error of +0.12. The other methods' average misses were: PBE0-D3(BJ) 0.19, r²SCAN-D4 0.31, CCSD(T) 0.08 (on 12). Between like-charged cases that differ only in the ion or the ligand, the 104 changes were off by 35% of their measured mean size, and 96% of the 83 of 0.2 V or more had the right sign. Within one oxidation state, the 46 changes were off by 14% of their measured mean size, and 100% of the 35 of 0.2 V or more had the right sign. The check of ωB97M-V, whose marks were 0.3 V, 50% and 85%, was passed. For the 5 with this case's charges, the mean error was +0.05, with a standard deviation of 0.33. For the 6 with this ligand, the mean error was +0.02, with a standard deviation of 0.19. Too few have this ion to give an error for those.", "scatter": "Independent searches of one solute's outer waters scatter by about 6 kJ/mol, which here is a standard deviation of about 0.08 in the value.", "standard potential against the hydrogen electrode, in V": {"ωB97M-V": 0.72, "PBE0-D3(BJ)": 0.46, "r²SCAN-D4": -0.1}, "agreement": "The 3 methods differ in sign, and span 0.82, or 114% of ωB97M-V's value. They share the structures and the model of the water, whose errors aren't in that spread."}, {"model": "with no outer waters", "equation": "[TiCl₄(H₂O)₂] + e⁻ ⇌ [TiCl₄(H₂O)₂]⁻", "known_error": "Against 76 potentials that were measured, or follow from measured constants, ωB97M-V's values with no outer waters were 0.47 V off on average (83% of their mean size), with a mean error of +0.43. The other methods' average misses were: PBE0-D3(BJ) 0.36, r²SCAN-D4 0.27, LC-ωPBE-D3(BJ) 0.44, CCSD(T) 0.29 (on 12). Between like-charged cases that differ only in the ion or the ligand, the 104 changes were off by 29% of their measured mean size, and 99% of the 83 of 0.2 V or more had the right sign. Within one oxidation state, the 46 changes were off by 18% of their measured mean size, and 100% of the 35 of 0.2 V or more had the right sign. The check of ωB97M-V, whose marks were 0.3 V, 50% and 85%, was missed. For the 5 with this case's charges, the mean error was +0.32, with a standard deviation of 0.23. For the 6 with this ligand, the mean error was +0.51, with a standard deviation of 0.38. Too few have this ion to give an error for those.", "standard potential against the hydrogen electrode, in V": {"ωB97M-V": 0.78, "PBE0-D3(BJ)": 0.32, "r²SCAN-D4": -0.15, "LC-ωPBE-D3(BJ)": 0.75}, "agreement": "The 4 methods differ in sign, and span 0.93, or 119% of ωB97M-V's value. They share the structures and the model of the water, whose errors aren't in that spread.", "in_another_continuum": {"ωB97M-V in C-PCM": 1.0}}], "free_energy's_parts_kJ_per_mol, with H₂ as the reductant": {"ωB97M-V energy in a vacuum": 1229.5, "ωB97M-V SMD solvation": -169.9, "the protons' cited hydration": -1112.5, "B3LYP-D4 nuclear motion, with spin and symmetry": -22.1, "total with no outer waters": -75.1, "ωB97M-V change to the model with outer waters": 5.8, "total with 12 outer waters": -69.3}, "species": [{"species": "[TiCl₄(H₂O)₂]", "spin": "singlet", "coordination_number": 6, "shape": "octahedral", "opposite_each_other": ["Cl and Cl", "Cl and H₂O", "Cl and H₂O"], "bonds_to_the_centre": [{"donor": "Cl", "B3LYP-D4_lengths_Å": [2.249, 2.25, 2.306, 2.307], "ωB97M-V_bond_orders": [1.01, 1.01, 0.84, 0.83]}, {"donor": "H₂O", "B3LYP-D4_lengths_Å": [2.176, 2.177], "ωB97M-V_bond_orders": [0.3, 0.3]}], "ωB97M-V_charges_e": {"Ti": 1.09, "Cl, on average": -0.37, "H₂O, on average": 0.19}, "most_positive_proton": {"on": "O", "ωB97M-V_charge_e": 0.441, "B3LYP-D4_bond_length_Å": 0.972}, "ωB97M-V_levels_eV": {"highest filled": -10.635, "lowest empty": -1.481}, "ωB97M-V_dipole_D": 12.01, "ωB97M-V_SMD_solvation_energy_kJ_per_mol": -99.2, "B3LYP-D4_zero_point_energy_kJ_per_mol": 142.1, "symmetry_number": 2, "searched": {"relaxations by the learned potential": 352, "constitutions ranked by DFT": 13, "forms that DFT began to relax": 9}, "B3LYP-D4_harmonic_wavenumbers_cm⁻¹": "82 94 101 115 132 169 170 176 190 197 204 252 264 325 340 348 364 376 410 601 641 1568 1572 3727 3730 3806 3808", "B3LYP-D4_atoms_Å": "Ti 0.000 0.000 0.000; Cl -1.729 1.504 0.265; Cl 1.182 0.654 1.798; Cl 1.134 1.193 -1.533; Cl 1.122 -1.985 -0.343; O -1.247 -1.243 1.280; O -1.291 -0.784 -1.567; H -1.225 -2.209 1.174; H -2.178 -0.999 1.418; H -1.257 -1.732 -1.780; H -2.229 -0.529 -1.581", "its_clusters_with_outer_waters": [{"hydrogen_bonds_given_to_the_outer_waters": 4, "hydrogen_bonds_taken_from_them": 2, "ωB97M-V_charge_on_them_e": 0.34, "B3LYP-D4_bonds_to_the_centre_Å": {"Cl": [2.291, 2.292, 2.306, 2.345], "H₂O": [2.074, 2.111]}, "ωB97M-V_chemical_potential_less_that_with_no_outer_waters_kJ_per_mol": -18.1}], "the_first_cluster's_B3LYP-D4_atoms_Å": "Ti 0.000 0.000 0.000; Cl -1.414 1.793 0.531; Cl 1.230 0.248 1.917; Cl 1.354 1.290 -1.325; Cl 1.026 -1.974 -0.607; O -1.385 -1.194 0.979; O -1.299 -0.297 -1.637; H -1.496 -2.149 0.668; H -2.319 -0.868 1.118; H -1.398 -1.252 -1.971; H -2.255 0.016 -1.520; O -4.625 -3.079 0.103; H -4.671 -2.817 -0.856; H -5.402 -3.631 0.277; O -1.548 3.330 -2.522; H -1.288 3.005 -1.642; H -1.278 2.606 -3.131; O 0.298 -3.261 -4.220; H 0.625 -2.358 -4.463; H 1.057 -3.700 -3.807; O -0.874 1.023 -4.032; H -1.660 0.819 -4.562; H -1.006 0.529 -3.188; O -1.714 -2.726 -2.474; H -0.975 -3.012 -3.070; H -1.643 -3.228 -1.629; O -1.923 -3.609 0.110; H -2.902 -3.626 0.212; H -1.553 -4.385 0.595; O -3.830 0.329 -1.418; H -4.017 0.207 -0.461; H -4.047 1.267 -1.654; O -0.757 -5.712 1.424; H -1.144 -6.577 1.218; H -0.824 -5.639 2.390; O -4.445 -2.164 -2.448; H -3.521 -2.447 -2.625; H -4.343 -1.220 -2.191; O -4.241 2.914 -2.155; H -4.714 2.998 -2.996; H -3.299 3.138 -2.362; O 1.133 -0.726 -4.871; H 0.437 -0.065 -4.644; H 1.284 -0.617 -5.822; O -3.987 -0.646 1.154; H -4.422 -0.376 1.977; H -4.349 -1.537 0.917"}, {"species": "[TiCl₄(H₂O)₂]⁻", "spin": "doublet", "spins_tried": ["doublet"], "ωB97M-V_⟨S²⟩": 0.753, "coordination_number": 6, "shape": "octahedral", "opposite_each_other": ["Cl and Cl", "Cl and H₂O", "Cl and H₂O"], "bonds_to_the_centre": [{"donor": "Cl", "B3LYP-D4_lengths_Å": [2.361, 2.387, 2.438, 2.44], "ωB97M-V_bond_orders": [0.72, 0.67, 0.56, 0.55]}, {"donor": "H₂O", "B3LYP-D4_lengths_Å": [2.175, 2.199], "ωB97M-V_bond_orders": [0.3, 0.28]}], "ωB97M-V_charges_e": {"Ti": 1.1, "Cl, on average": -0.6, "H₂O, on average": 0.16}, "ωB97M-V_spin_on_the_centre": 0.96, "most_positive_proton": {"on": "O", "ωB97M-V_charge_e": 0.431, "B3LYP-D4_bond_length_Å": 0.972}, "ωB97M-V_levels_eV": {"highest filled": -8.133, "lowest empty": 0.386}, "ωB97M-V_dipole_D": 11.62, "ωB97M-V_SMD_solvation_energy_kJ_per_mol": -269.1, "B3LYP-D4_zero_point_energy_kJ_per_mol": 139.8, "symmetry_number": 2, "searched": {"relaxations by the learned potential": 352, "constitutions ranked by DFT": 13, "forms that DFT began to relax": 18}, "B3LYP-D4_harmonic_wavenumbers_cm⁻¹": "83 84 90 128 133 148 152 157 167 204 221 223 224 279 294 302 315 376 427 570 600 1548 1555 3728 3736 3811 3817", "B3LYP-D4_atoms_Å": "Ti 0.000 0.000 0.000; Cl 1.397 -0.778 1.840; Cl -1.199 1.653 1.236; Cl -1.548 -0.116 -1.882; Cl 1.527 1.542 -0.931; O -1.352 -1.545 0.788; O 0.929 -1.673 -1.033; H -1.354 -1.659 1.753; H -2.281 -1.467 0.515; H 1.363 -2.354 -0.492; H 0.404 -2.137 -1.708", "its_clusters_with_outer_waters": [{"hydrogen_bonds_given_to_the_outer_waters": 4, "hydrogen_bonds_taken_from_them": 6, "ωB97M-V_charge_on_them_e": 0.06, "B3LYP-D4_bonds_to_the_centre_Å": {"Cl": [2.38, 2.457, 2.484, 2.488], "H₂O": [2.049, 2.13]}, "ωB97M-V_chemical_potential_less_that_with_no_outer_waters_kJ_per_mol": -19.3}], "the_first_cluster's_B3LYP-D4_atoms_Å": "Ti 0.000 0.000 0.000; Cl 1.627 -0.004 1.841; Cl -0.832 2.248 0.666; Cl -1.811 -0.219 -1.687; Cl 1.540 0.832 -1.612; O -1.318 -0.829 1.333; O 0.578 -2.003 -0.437; H -1.205 -0.855 2.328; H -2.261 -1.047 1.108; H 0.912 -2.520 0.335; H -0.125 -2.569 -0.857; O -4.029 2.123 3.806; H -4.378 3.026 3.851; H -4.076 1.876 2.850; O 1.329 -3.128 1.935; H 1.601 -2.224 2.205; H 2.111 -3.688 2.061; O -1.281 1.859 3.890; H -2.254 2.025 3.919; H -1.040 2.008 2.953; O -3.904 1.375 1.161; H -3.952 0.401 1.109; H -2.969 1.590 0.950; O -5.389 2.311 -1.011; H -4.886 1.976 -0.234; H -6.301 2.029 -0.851; O 0.067 -3.891 -3.841; H 0.792 -4.508 -3.660; H 0.493 -3.001 -3.893; O -2.889 -4.015 0.711; H -2.328 -3.941 -0.089; H -2.267 -3.941 1.474; O 1.086 -1.341 -4.032; H 1.170 -0.766 -3.245; H 1.957 -1.304 -4.456; O -1.412 -3.373 -1.623; H -1.813 -2.514 -1.863; H -0.936 -3.669 -2.442; O -1.215 -3.755 2.919; H -0.302 -3.580 2.598; H -1.467 -2.928 3.364; O -1.089 -0.833 3.959; H -1.154 0.159 4.041; H -0.172 -1.039 4.199; O -3.814 -1.468 0.571; H -3.648 -1.256 -0.366; H -3.609 -2.440 0.647"}], "run_times": ["a search by a learned potential (OrbMol-v2, with a cheap continuum), with single points by B3LYP-D4 in C-PCM water in PySCF, 2 runs (3 to 14 atoms): 18 to 148 s each on 8 vCPUs (AMD EPYC).", "relaxation of the likeliest forms by B3LYP-D4 in C-PCM water, in PySCF, 3 runs (11 to 14 atoms): 297 to 1,448 s each on 8 vCPUs (AMD EPYC).", "a search by a learned potential (OrbMol-v2, with a cheap continuum), with single points and forces by B3LYP-D4 in C-PCM water in PySCF, 2 runs (14 to 17 atoms): 157 to 272 s each on 8 vCPUs (AMD EPYC, Intel Xeon).", "relaxation of the likeliest forms by B3LYP-D4 in C-PCM water, in PySCF (3 atoms): 17 s on 4 vCPUs (AMD EPYC).", "vibrations by B3LYP-D4 in C-PCM water, in PySCF, 2 runs (2 to 3 atoms): 5 to 7 s each on 4 vCPUs (AMD EPYC).", "def2-TZVPD single points in PySCF, in four functionals in SMD water, and in ωB97M-V also in C-PCM and a vacuum, 10 runs (2 to 11 atoms): 5 to 361 s each on 4 vCPUs (AMD EPYC, Intel Xeon).", "vibrations by B3LYP-D4 in C-PCM water, in PySCF, 2 runs (11 atoms): 133 to 256 s each on 16 vCPUs (AMD EPYC).", "a search for forms with more bound waters by a learned potential (OrbMol-v2, with a cheap continuum), with single points by B3LYP-D4 in C-PCM water in PySCF (14 atoms): 48 s on 8 vCPUs (AMD EPYC).", "a search of outer waters by a learned potential (OrbMol-v2, with a cheap continuum), 2 runs (47 atoms): 465 to 1,193 s each on 32 vCPUs (AMD EPYC, Intel Xeon).", "relaxation with outer waters by B3LYP-D4 in C-PCM water, in PySCF, 4 runs (47 atoms): 869 to 2,593 s each on 16 vCPUs (AMD EPYC, Intel Xeon).", "a search of outer waters by a learned potential (OrbMol-v2, with a cheap continuum), with a closed-shell stand-in for the centre, 2 runs (47 atoms): 972 to 1,024 s each on 32 vCPUs (AMD EPYC).", "vibrations with outer waters by B3LYP-D4 in C-PCM water, in PySCF, 5 runs (47 atoms): 1,371 to 2,758 s each on 32 vCPUs (AMD EPYC, Intel Xeon).", "def2-TZVPD single points in PySCF, in three functionals in SMD water, 2 runs (47 atoms): 1,320 to 1,530 s each on 16 vCPUs (AMD EPYC).", "a search by a learned potential (OrbMol-v2, with a cheap continuum and a closed-shell stand-in for the centre), with single points and forces by B3LYP-D4 in C-PCM water in PySCF (14 atoms): 283 s on 8 vCPUs (AMD EPYC).", "relaxation by B3LYP-D4 in C-PCM water, in PySCF (2 atoms): 17 s on 4 vCPUs (AMD EPYC)."]}